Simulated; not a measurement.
{"formula": "Rb3Y(AsO4)2", "space_group": "P-3m1", "property": "spin–orbit splittings at the band edges", "method": {"name": "r²SCAN with spin–orbit coupling", "program": "dft", "known_error": "In our tests on 11 semiconductors with no atom heavier than tellurium, r²SCAN's split-off energies were typically 5% under the measured ones (in Carrier and Wei, arXiv:cond-mat/0403409), while its gaps are usually too narrow, and its spin splittings have had only one test against measurement (Sakano et al., arXiv:1205.3005)."}, "notes": ["The bands, and so the gap, were made self-consistent with spin–orbit coupling, with no atom moved.", "The crystal has an inversion, which with time reversal keeps every level twofold, so no band's spins are split.", "The remaining notes are on the crystal's structure and ground state.", "The gap in r²SCAN is typically 20 to 30% too narrow, by our tests."], "values": {"r²SCAN_gap_without_the_coupling_eV": 4.67, "r²SCAN_gap_with_the_coupling_eV": 4.67, "valence_top_at": "K", "conduction_bottom_at": "Γ", "valence_spin_splitting_meV": 0, "valence_spin_splitting_coefficient_α_eV_Å": 0, "conduction_spin_splitting_meV": 0, "conduction_spin_splitting_coefficient_α_eV_Å": 0}, "structure": {"cell": {"a": 5.922, "c": 7.964}, "sites": [["Rb", "1a", 0, 0, 0], ["Rb", "2d", "1/3", "2/3", 0.285], ["Y", "1b", 0, 0, 0.5], ["As", "2d", "1/3", "2/3", 0.7408], ["O", "2d", "1/3", "2/3", 0.948], ["O", "6i", 0.1784, 0.8216, 0.6632]], "relaxed_in": "r²SCAN", "starting_structure": "a calculated one, made by putting other elements into a structure from the Materials Project or the Crystallography Open Database and relaxing it with the learned potential PET-OMat"}, "ground_state": {"method": "r²SCAN", "program": "dft", "energy_above_hull_meV_per_atom": 7, "magnetic_order": "none"}, "notes_on_the_results": {"notes": ["Without the coupling, the valence edge at K has three levels within 279 meV. With it, the second pair of levels there lies 273 meV lower than the first, and the third 286 meV lower. The closest fit to one threefold level has a split-off energy of 18 meV. That doesn't count as a value, since unrelated levels can fit so small an energy by chance.", "Without the coupling, the conduction edge isn't a threefold level that lies clear of the other bands, so it gets no split-off energy.", "The remaining notes are on the crystal's structure and ground state.", "The crystal lies 7 meV per atom above another structure of this formula, one built by analogy with a form of K₃LaAs₂O₈, in space group P2_1/m."]}, "run_times": {"this_property": ["r²SCAN+SOC single point with band energies (14 atoms, 36 k-points, with a search for the band edges over many further k-points): 8 s on 16 vCPUs (Intel Xeon)."]}}